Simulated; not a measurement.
{"formula": "MnNi2Cu", "space_group": "I-4m2", "property": "Bader charges", "method": {"name": "r²SCAN, with Bader's analysis of the density", "program": "our DFT code", "known_error": "In our tests on over 100 crystals, our DFT code's and VASP's mean charges of an element differed by 0.01 e in the median, and by about 0.3 e at most, in perchlorates, where our DFT code's match a calculation with all the electrons."}, "notes": ["A Bader charge is not an oxidation state: in a salt it's usually smaller, and in an alloy it also counts how the atoms share the space.", "Our own script averages the atoms' charges, and gives any maximum of the density on a bond between two like atoms of a non-metal or metalloid to those atoms.", "Electrons between the atoms, as in an electride, count as an atom's unless the density has a maximum there.", "The remaining notes are on the crystal's structure and ground state.", "r²SCAN can give a metal moments that are too large, or that the real one lacks, and can choose the wrong order."], "caution": "The crystal's structure or ground state is in some doubt; see the notes after the results.", "structure": {"cell": {"a": 3.537, "c": 7.307}, "sites": [["Mn", "2a", 0, 0, 0], ["Ni", "2b", 0, 0, 0.5], ["Ni", "2c", 0, 0.5, 0.25], ["Cu", "2d", 0, 0.5, 0.75]], "relaxed_in": "r²SCAN", "starting_structure": "a calculated one from the Alexandria database"}, "values": {"mean_charges_e": {"Mn": 0.69, "Ni": -0.26, "Cu": -0.17}, "mean_basin_volumes_Å3": {"Mn": 10.4, "Ni": 11.9, "Cu": 11.6}}, "ground_state": {"method": "r²SCAN", "program": "our DFT code", "energy_above_hull_meV_per_atom": 77, "magnetic_order": "ferrimagnetic"}, "notes_on_the_results": {"notes": ["The remaining notes are on the crystal's structure and ground state.", "Another structure of this formula, one from Alexandria in space group P4/mmm, lies 35 meV per atom below the crystal."]}, "run_times": {"this_property": ["Our DFT code, r²SCAN single point with Bader charges (8 atoms, 968 k-points, spin-polarised): 4.7 min on 4 vCPUs (Intel Xeon)."]}}